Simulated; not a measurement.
{"formula": "Zn5Ga", "space_group": "Amm2", "property": "plasma frequency and Fermi velocity", "method": {"name": "r²SCAN", "program": "The DFT code and BoltzTraP2 26.3.1", "known_error": "In our tests on 28 metals, its plasma frequencies missed the measured ones by 13% in the median and were mostly too high, most of all in the magnets Fe and FeSn, at 1.7 and 2.6 times the measured."}, "notes": ["BoltzTraP2 interpolated the bands from 2529 irreducible k-points. The sums over the Fermi surface are at 300 K, without spin–orbit coupling. The plasma frequency is Drude's, unscreened. All electrons are taken to have one mean free path λ, which isn't calculated. Correlations that make electrons heavier are left out."], "values": {"plasma_frequency_eV": 8.38, "rms_fermi_velocity_1e5_m_per_s": 13.3, "resistivity_times_mean_free_path_1e-16_ohm_m2": 10.0, "lowest_plasma_frequency_eV": 7.23, "highest_plasma_frequency_eV": 9.75, "resistivity_times_mean_free_path_along_best_axis_1e-16_ohm_m2": 8.12, "resistivity_times_mean_free_path_along_worst_axis_1e-16_ohm_m2": 12.5}, "structure": {"cell": {"a": 5.156, "b": 2.627, "c": 13.467}, "sites": [["Zn", "2a", 0, 0, 0], ["Zn", "2a", 0, 0, 0.3329], ["Zn", "2a", 0, 0, 0.6664], ["Zn", "2b", 0.5, 0, 0.1097], ["Zn", "2b", 0.5, 0, 0.772], ["Ga", "2b", 0.5, 0, 0.441]], "relaxed_in": "r²SCAN", "starting_structure": "a calculated one, made by putting other elements into a structure from the Materials Project or the Crystallography Open Database and relaxing it with the learned potential PET-OMat"}, "ground_state": {"method": "r²SCAN", "program": "dft", "energy_above_hull_meV_per_atom": 51, "magnetic_order": "none"}, "notes_on_the_results": {"notes": ["The plasma frequency is 9.75 eV along a, 7.97 along b and 7.23 along c, with a root mean square of 8.38. On their own k-mesh, these sums have 0.23 states per eV and atom at the Fermi level.", "The resistivity times λ is 8.12 × 10⁻¹⁶ Ω m² along a, 10.4 along b and 12.5 along c, with a harmonic mean of 10.0."]}, "run_times": {"this_property": ["r²SCAN single point with band energies, 4 runs (6 atoms, 450 k-points): from 18 s (bands at 156 k-points) to 48 s (bands at 320 k-points) on 4 vCPUs (AMD EPYC), summing to 1.8 min.", "r²SCAN single point with band energies, 5 runs (6 atoms, 450 k-points): from 6 s (bands at 390 k-points) to 15 s (bands at 924 k-points) on 16 vCPUs, summing to 56 s.", "BoltzTraP2, band interpolation and Boltzmann transport, 4 runs (6 atoms, 6 bands): from 9 s (924 irreducible k-points) to 38 s (2,529 irreducible k-points) on 4 vCPUs (AMD EPYC), summing to 70 s.", "Together these used 27 vCPU-minutes."]}}